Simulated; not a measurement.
{"formula": "NiIn", "space_group": "P6/mmm", "property": "lattice thermal conductivity", "of": {"temperature_K": 300}, "method": {"name": "the phonons' Boltzmann equation with three-phonon, four-phonon and isotope scattering but none by electrons, and wave-like tunnelling between branches, on forces from r²SCAN", "program": "The DFT code, phono3py 4.13 and FourPhonon 1.3, with our own scripts for the force constants", "known_error": "In our test on six metals, against the lattice's part in published calculations that have the electrons' scattering, three came within 15% and three were about 2 to 4 times too high, and four carbides and nitrides that we checked for their high values were 4 to 9 times too high."}, "notes": ["The conductivity is a mean over directions, for the perfect lattice as it is at 0 K, whether or not that survives to this temperature.", "The force constants were fitted to the forces in 92 randomly displaced supercells, without the long-range forces of Born charges, which need a gap.", "In r²SCAN the crystal has no gap, or one of under 0.1 eV. Heat that electrons carry, which is most of a good metal's, is left out, and so is their scattering of phonons. In our test, InAs, InSb and black phosphorus, whose calculated gaps are under 0.1 eV, came within 13% of their measured conductivities. Cu, TiC and θ-TaN came within 15% of the lattice's part in published calculations that have that scattering, but W was 4 times as high. Al was about 2 to 3.5 times as high as published even without it.", "The strongest bonds set the cubic forces' share, which says little of a loosely held atom.", "The carriers' medians are weighted by the heat that each mode carries, and that of the free path needn't be the product of the other two. These medians follow whichever modes still carry the heat, so more scattering can raise them.", "Branches are counted from the lowest at each wavevector.", "The phonons' mesh has 1,815 wavevectors, and a listed mode's share of the heat is that of all its equivalent wavevectors together. The modes nearest Γ also stand for the longer waves that the mesh misses, so their shares, and those of the lowest frequencies, depend on the mesh.", "Tunnelling between branches is in the conductivity, and is left out of the shares of the heat and of the medians. Tunnelling isn't calculated again for any figure in grains, with one isotope or without four-phonon scattering.", "The grains' walls are taken to scatter every phonon.", "The heat capacity and the diffusivity too are the vibrations' alone.", "The supercells' electrons are smeared by 0.2 eV, which weakens any anomaly that comes from the Fermi surface.", "Wavevectors q are in the reciprocal axes of the conventional cell."], "caution": "The crystal's structure or ground state is in some doubt; see the notes after the results.", "structure": {"cell": {"a": 5.222, "c": 4.323}, "sites": [["Ni", "3f", 0.5, 0, 0], ["In", "1a", 0, 0, 0], ["In", "2d", "1/3", "2/3", 0.5]], "relaxed_in": "r²SCAN", "starting_structure": "a calculated one from the Materials Project"}, "values": {"conductivity_W_per_m_K": 5.6, "conductivity_by_axis_W_per_m_K": {"a": 5.2, "b": 5.2, "c": 6.4}, "isotopically_pure_conductivity_W_per_m_K": 5.7, "conductivity_in_100_nm_grains_W_per_m_K": 4.3, "lattice_thermal_diffusivity_mm2_per_s": 2.4, "isochoric_heat_capacity_MJ_per_m3_K": 2.31, "heat_carriers": {"median_free_path_nm": 15, "median_speed_km_per_s": 2.1, "median_lifetime_ps": 7.6, "percent_of_heat_capacity_that_carries_half_the_heat": 3.8}, "frequency_below_which_heat_is_carried_cm-1": {"50%": 80, "90%": 164}, "percent_of_heat_by_frequency_cm-1": {"0 to 20": 5, "20 to 40": 19, "40 to 60": 15, "60 to 80": 11, "80 to 100": 14, "100 to 120": 12, "120 to 140": 10, "140 to 160": 3, "160 to 180": 3, "180 to 200": 3, "over 200": 4}, "percent_of_heat_by_branch": {"1": 13, "2": 17, "3": 23, "4": 7, "5": 7, "6": 11, "7 to 18": 22}, "modes_that_carry_the_most_heat": [{"branch": 3, "at": "q = (1/11, 0, 0)", "equivalent_wavevectors": 6, "frequency_cm-1": 32, "speed_km_per_s": 4.5, "lifetime_ps": 46, "percent_of_heat": 4.5}, {"branch": 3, "at": "q = (1/11, 0, 1/15)", "equivalent_wavevectors": 12, "frequency_cm-1": 38, "speed_km_per_s": 4.3, "lifetime_ps": 24, "percent_of_heat": 3.4}, {"branch": 2, "at": "q = (1/11, 0, 1/15)", "equivalent_wavevectors": 12, "frequency_cm-1": 24, "speed_km_per_s": 2.8, "lifetime_ps": 31, "percent_of_heat": 1.8}, {"branch": 1, "at": "q = (1/11, 0, 0)", "equivalent_wavevectors": 6, "frequency_cm-1": 16, "speed_km_per_s": 2.4, "lifetime_ps": 68, "percent_of_heat": 1.8}, {"branch": 2, "at": "q = (1/11, 0, 0)", "equivalent_wavevectors": 6, "frequency_cm-1": 16, "speed_km_per_s": 2.3, "lifetime_ps": 69, "percent_of_heat": 1.8}, {"branch": 1, "at": "q = (1/11, 0, 1/15)", "equivalent_wavevectors": 12, "frequency_cm-1": 20, "speed_km_per_s": 2.3, "lifetime_ps": 40, "percent_of_heat": 1.7}, {"branch": 3, "at": "q = (0, 0, 1/15)", "equivalent_wavevectors": 2, "frequency_cm-1": 26, "speed_km_per_s": 4.9, "lifetime_ps": 47, "percent_of_heat": 1.4}, {"branch": 3, "at": "q = (1/11, 0, 2/15)", "equivalent_wavevectors": 12, "frequency_cm-1": 54, "speed_km_per_s": 3.4, "lifetime_ps": 19, "percent_of_heat": 1.4}], "heat_capacity_weighted_anharmonic_linewidth_percent_of_frequency": 1.3, "cubic_forces_at_classical_thermal_displacements_percent_of_harmonic": 19, "four_phonon_percent_of_heat_carrying_phonons_scattering": 8, "tunnelling_percent_of_conductivity": 3}, "ground_state": {"method": "r²SCAN", "program": "dft", "energy_above_hull_meV_per_atom": 0, "magnetic_order": "none"}, "notes_on_the_results": {"notes": ["The conductivity would be 10% higher without four-phonon scattering, and 2% lower in the relaxation-time approximation.", "Our own correction for the longest sound waves, which phono3py's mesh samples poorly, gives 7% of the conductivity.", "A separate calculation of its harmonic spectrum, by frozen waves, found no imaginary mode at its own wavevectors.", "The remaining notes are on the crystal's structure and ground state.", "Learned potentials relaxed some other structures of this formula and put them higher, and DFT didn't calculate them, so one may still be lower."]}, "run_times": {"this_property": ["Drawing of randomly displaced supercells: 1 s on 4 vCPUs (AMD EPYC).", "r²SCAN single point, 94 runs: from 9 s (18 atoms, 60 k-points) to 2.3 min (30 atoms, 60 k-points) on 16 vCPUs, summing to 46 min.", "r²SCAN single point, 2 runs (18 atoms, 54 k-points): 39 s each on 4 vCPUs (AMD EPYC).", "phono3py and FourPhonon, phonon Boltzmann transport with three-phonon scattering and randomly sampled four-phonon processes, after a fit of force constants to given forces (6 atoms, 1,815 three-phonon q-points): 2.5 min on 16 vCPUs (AMD EPYC).", "Together these used 13 vCPU-hours."]}}